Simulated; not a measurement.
{"subject": "Segregation of Cl in place of Sc to the Σ5 (310)[001] symmetric tilt boundary of Al3Sc (L12)", "series": ["Guests in place of Sc at the Σ5 (310)[001] symmetric tilt boundary of Al3Sc (L12), in which the guest changes", "Cl in place of Sc at the grain boundaries of Al3Sc (L12), in which the boundary changes"], "method": "Plane-wave PAW r²SCAN, at a cutoff of 360 eV, with no spin–orbit coupling, zero-point energy or entropy. The periodic cell has 176 sites and one guest for every 1.06 nm² of the boundary, 8.2 Å from its images. Its size is fixed, and its second boundary, whose atoms are held, is 14.6 Å away. The learned potential PET-MAD proposed forms at the boundary from 42 starts. r²SCAN relaxed 6 of those forms, mostly the likeliest to be lowest. The perfect crystal, in a cell of 108 sites, was searched likewise. Throughout, the perfect crystal included, the guest replaces one Sc atom. It may prefer another sort of site, which isn't compared here. A guest beside a vacancy wasn't tried, and a large one may lie lower there. Relaxations ran to 0.015 eV/Å, looser than the program's default, on 4 k-points with a Gaussian smearing of 0.25 eV. Each energy is a single point on 19 k-points, at a smearing of 0.15 eV, with a search for lower electronic states, extrapolated to no smearing. In those the program solves a few k-points and interpolates to the rest, which isn't its default, and the search's trials take a coarser mesh. The other cells' meshes are about as dense. The other methods are such single points on r²SCAN's lowest structures, scaled to their own volume of Al3Sc: PBEsol (390 eV, lengths × 0.9961) and RPBE (390 eV, lengths × 1.0128). Neighbours are an element's atoms up to 1.25 times as far as its nearest. A Bader charge is left out where the program warned that the basins are ill-defined. A segregation energy is a form's energy less that of the guest's lowest form in the perfect crystal, so a negative one means that the boundary binds it. Whether the guest would dissolve or precipitate isn't tested.", "known_errors": "In our tests on 6 cases in conducting compounds, twice the area moved the lowest segregation energy by 0.03 eV on average (3% of the mean size, and at most 0.05 eV), and the change in the work of separation by 0.02 eV on average (2% of the mean size, and at most 0.03 eV). Harder searches on other potentials found a form over 0.05 eV lower, in the bulk or at the boundary, in 1 of 20 random cases, and on the faces in 1 of 20. The wider cells were of NiAl, RuAl and TiN, the searches were in those, ZrN and TaN, and neither had a silicide or an antisite.", "lab_check": "Too few measurements could be compared to pass or fail our segregation energies in conducting compounds. Against the only one, a loosely measured free energy in NiAl, r²SCAN bound the guest too strongly, by 438% of the measured size.", "clean_boundary": {"method": "r²SCAN", "crystal": "L12", "sigma": 5, "disorientation_deg": 36.87, "energy_J_m2": 0.948, "excess_volume_A": 0.36, "work_of_separation_J_m2": 2.34, "roomiest_hole_radius_A": 2.33, "roomiest_hole_radius_in_the_bulk_A": 2.04, "repeat_in_coincidence_cells": 1, "found_by": "A search of 14,203 trials on interatomic potentials, ranked by the learned PET-MAD, varied the grains' slide, the boundary's number of atoms and its repeat, at the crystal's composition. r²SCAN relaxed the lowest candidates, and this is the lowest of those that ended soundly, or the simplest that ties with it."}, "in_the_perfect_crystal": [{"form": "in place of Sc", "r²SCAN": {"site_without_the_guest": {"neighbours": "12 Al at a mean 2.89 Å", "Voronoi_volume_A3": 17.1}, "guest_to_neighbours_A": {"Al": [2.85, 2.85, 2.85, 2.85, 2.86, 2.86, 2.86, 2.86, 2.86, 2.86, 2.86, 2.86]}, "guest_Voronoi_volume_A3": 16.5, "largest_move_of_the_host_A": 0.04, "guest_Bader_charge_e": -1.07}}], "at_the_boundary": [{"form": "in place of Sc, 1.1 Å from the plane", "such_places_per_nm2": 1.89, "r²SCAN": {"site_without_the_guest": {"neighbours": "12 Al at a mean 3.08 Å and 4 Sc at a mean 3.75 Å", "Voronoi_volume_A3": 20.9}, "guest_off_that_site_A": 0.89, "guest_to_neighbours_A": {"Al": [2.52, 2.52, 3.13, 3.13], "Sc": [2.57]}, "guest_Voronoi_volume_A3": 21.3, "largest_move_of_the_host_A": 0.19, "segregation_energy_eV": -1.96}}, {"form": "in place of Sc, 0.5 Å from the plane (the roomiest site)", "such_places_per_nm2": 1.89, "r²SCAN": {"site_without_the_guest": {"neighbours": "12 Al at a mean 3.08 Å and 5 Sc at a mean 3.83 Å", "Voronoi_volume_A3": 20.9}, "guest_off_that_site_A": 1.34, "guest_to_neighbours_A": {"Al": [2.44], "Sc": [2.61, 2.61]}, "guest_Voronoi_volume_A3": 21.7, "largest_move_of_the_host_A": 0.65, "segregation_energy_eV": -1.81}}, {"form": "in place of Sc, 2.4 Å from the plane", "such_places_per_nm2": 1.89, "r²SCAN": {"site_without_the_guest": {"neighbours": "11 Al at a mean 2.87 Å and 6 Sc at a mean 3.97 Å", "Voronoi_volume_A3": 17.4}, "guest_off_that_site_A": 1.32, "guest_to_neighbours_A": {"Al": [2.49, 2.49, 2.51, 3.11, 3.11], "Sc": [2.49]}, "guest_Voronoi_volume_A3": 19.1, "largest_move_of_the_host_A": 0.33, "segregation_energy_eV": -1.49}}, {"form": "in place of Sc, 0.9 Å from the plane", "such_places_per_nm2": 1.89, "r²SCAN": {"site_without_the_guest": {"neighbours": "10 Al at a mean 2.88 Å and 6 Sc at a mean 3.87 Å", "Voronoi_volume_A3": 18.3}, "guest_off_that_site_A": 1.04, "guest_to_neighbours_A": {"Al": [2.3, 2.71], "Sc": [2.7, 2.71]}, "guest_Voronoi_volume_A3": 18.9, "largest_move_of_the_host_A": 0.19, "segregation_energy_eV": -1.49}}, {"form": "in place of Sc, 1.7 Å from the plane", "such_places_per_nm2": 1.89, "r²SCAN": {"site_without_the_guest": {"neighbours": "11 Al at a mean 2.95 Å and 6 Sc at a mean 4.00 Å", "Voronoi_volume_A3": 19.0}, "guest_off_that_site_A": 0.76, "guest_to_neighbours_A": {"Al": [2.43, 2.43, 2.88, 2.88], "Sc": [2.62]}, "guest_Voronoi_volume_A3": 18.5, "largest_move_of_the_host_A": 0.21, "segregation_energy_eV": -1.31}}, {"form": "in place of Sc, 3.2 Å from the plane (the tightest site)", "such_places_per_nm2": 1.89, "r²SCAN": {"site_without_the_guest": {"neighbours": "12 Al at a mean 2.91 Å", "Voronoi_volume_A3": 17.4}, "guest_off_that_site_A": 0.45, "guest_to_neighbours_A": {"Al": [2.55, 2.7, 2.7, 2.75, 2.76, 2.86, 2.98, 3.11, 3.12, 3.13, 3.13]}, "guest_Voronoi_volume_A3": 17.0, "largest_move_of_the_host_A": 0.09, "guest_Bader_charge_e": -1.11, "segregation_energy_eV": -0.23}}], "lowest_form": {"segregation_energy_eV": {"r²SCAN": -1.96, "PBEsol": -1.51, "RPBE": -1.52}, "agreement": "The methods agree on the sign. In r²SCAN, PBEsol and RPBE the boundary binds the guest. They span 0.45 eV, or 23% of the largest."}, "cohesion": {"method": "The cell is parted at the weakest cut that was found for the clean boundary (others may be as weak) by 13 Å of vacuum, with a dipole correction, and relaxed. The change in the work of separation is the guest's energy on the faces less that in its lowest form at the boundary (Rice and Wang's measure), so a positive one strengthens it and a negative one embrittles it. This is ideal brittle parting, with no plasticity, and it matters only as far as the guest gathers there. r²SCAN relaxed 3 of the potential's forms on the faces.", "lab_check": "Too few measurements could be compared to pass or fail our changes to cohesion in conducting compounds. r²SCAN had the right sign for 0 of 2 guests that mechanical tests find to strengthen NiAl's boundaries, or for 2 of 2 with the guest left where the cut finds it. No other compound was checked.", "with_the_guest_in_its_lowest_form_on_or_just_under_either_face": {"form": "1.8 Å beyond the outermost plane of a face that ends in Al and Sc, with one Sc site left empty 3.5 Å away", "r²SCAN": {"site_without_the_guest": {"neighbours": "8 Al at a mean 2.99 Å"}, "guest_off_that_site_A": 3.47, "guest_to_neighbours_A": {"Al": [2.33], "Sc": [2.54]}, "largest_move_of_the_host_A": 0.11, "guest_Bader_charge_e": -0.85, "change_in_work_function_eV": 0.4, "segregation_energy_eV": -5.01}, "change_in_work_of_separation_eV_per_guest": {"r²SCAN": -3.04, "PBEsol": -2.77, "RPBE": -2.98}, "at_this_coverage": {"r²SCAN": {"J_m2": -0.46, "percent_of_the_clean_work": -19.7}}, "agreement": "The methods agree on the sign. In r²SCAN, PBEsol and RPBE it lowers the work of separation of the boundary. They span 0.27 eV, or 9% of the largest."}, "with_the_guest_left_where_that_cut_finds_it": {"form": "0.6 Å beyond the outermost plane of a face that ends in Al, with one Sc site left empty on the other face", "r²SCAN": {"site_without_the_guest": {"neighbours": "8 Al at a mean 2.99 Å"}, "guest_to_neighbours_A": {"Sc": [2.33]}, "largest_move_of_the_host_A": 0.26, "guest_Bader_charge_e": -0.72, "change_in_work_function_eV": 0.44, "segregation_energy_eV": -4.68}, "change_in_work_of_separation_eV_per_guest": {"r²SCAN": -2.72, "PBEsol": -2.41, "RPBE": -2.74}, "at_this_coverage": {"r²SCAN": {"J_m2": -0.41, "percent_of_the_clean_work": -17.6}}, "agreement": "The methods agree on the sign. In r²SCAN, PBEsol and RPBE it lowers the work of this parting, which isn't the easiest. They span 0.33 eV, or 12% of the largest."}}, "structure": {"about": "The lowest form at the boundary, relaxed in r²SCAN, in Å, from the guest outwards. The boundary is normal to z.", "cell": [[8.173, 0.0, 0.0], [4.087, 12.923, 0.0], [0.0, 0.0, 29.149]], "atoms": "Cl 0.00 0.00 0.00; Al -2.12 1.20 -0.62; Al 2.13 1.20 -0.62; Sc 0.00 0.45 -2.53; Al -2.03 1.24 2.03; Al 2.04 1.24 2.03; Al -2.13 -1.53 -1.82; Al 2.14 -1.53 -1.82; Al 0.00 3.10 -1.21; Al -2.01 -2.63 0.78; Al 2.02 -2.63 0.78; Sc 0.00 -3.51 -1.07; Al 0.00 0.60 3.70; Al -2.10 -1.25 3.02; Al 2.12 -1.25 3.02; Al 0.01 3.15 2.43; Al 0.00 -3.29 2.30; Al -1.99 3.59 0.59; Al 2.00 3.59 0.59; Sc -4.08 -0.53 0.75; Al 0.00 -2.15 -3.67; Al -2.02 2.39 -3.15; Al 2.03 2.39 -3.16; Sc 4.09 0.46 -2.51; Al -2.05 -0.21 -4.43; Al 2.05 -0.21 -4.43; Al 4.09 3.05 -1.16; Al 0.01 -1.96 4.95; Al 0.00 1.74 -5.09; Sc -4.08 -3.52 -1.03; Al -2.05 2.55 4.41; Al 2.06 2.55 4.41; Al -2.05 -4.07 -3.10; Al 2.06 -4.07 -3.10; Al 4.09 0.57 3.69; Al -2.03 4.94 -1.82; Al 2.04 4.94 -1.82; Sc 0.00 5.68 0.35; Al 4.09 3.16 2.39; Al -4.08 -3.27 2.30; Sc 0.00 4.33 -3.82; Al -2.06 -5.24 1.75; Al 2.07 -5.24 1.75; Al -2.03 -5.50 -0.78; Al 2.04 -5.50 -0.78; Al -4.08 -2.17 -3.72; Sc -2.04 -0.06 5.69; Sc 2.05 -0.06 5.69; Sc -2.03 -3.90 4.33; Sc 2.04 -3.90 4.32; Sc -2.05 5.10 3.07; Sc 2.05 5.10 3.07; Sc 0.00 -0.85 -6.33; Al 0.00 -6.08 -2.46; Al 0.00 1.90 6.29; Al -2.04 -2.78 -5.71; Al 2.05 -2.78 -5.71; Al 0.01 4.47 4.99; Al -4.08 -1.97 4.97; Al 4.09 1.73 -5.09; Al 0.01 -5.86 3.54; Sc 0.00 -4.72 -5.03; Sc 4.09 5.63 0.36; Sc 4.09 4.31 -3.81; Al -2.04 3.68 -5.74; Al 2.05 3.68 -5.74; Al -2.04 1.09 -7.02; Al 2.05 1.09 -7.02; Sc -4.08 -0.85 -6.36; Al 0.01 -0.69 7.60; Al -2.04 -2.63 6.94; Al 2.05 -2.63 6.94; Al -4.08 -6.06 -2.46; Al 0.00 -4.56 6.26; Al 4.09 1.90 6.31; Al 4.09 4.48 5.00; Al -2.04 6.26 -4.40; Al 2.05 6.26 -4.40; Al -4.08 -5.88 3.56; Sc -4.08 -4.73 -5.06; Sc -2.04 3.84 6.94; Sc 2.05 3.84 6.94; Sc 0.00 3.04 -7.67; Al 0.01 -3.42 -7.64; Al 0.01 5.62 -6.37; Al -2.04 1.25 8.25; Al 2.05 1.25 8.25; Al -4.08 -0.70 7.60; Al -2.04 -1.48 -8.31; Al 2.05 -1.48 -8.31; Al -4.08 -4.56 6.26; Al -2.04 6.43 5.61; Al 2.05 6.43 5.61; Al 0.00 0.45 -8.96; Al -2.03 -5.35 -7.00; Al 2.05 -5.35 -7.00; Sc 4.09 3.04 -7.67; Al -4.08 -3.42 -7.65; Al 4.09 5.62 -6.36; Al 0.01 3.19 8.87; Al 0.01 -3.27 8.86; Al 0.00 5.79 7.56; Sc -2.04 -1.34 9.54; Sc 2.05 -1.34 9.54; Al 4.09 0.45 -8.97; Al -2.04 4.99 -8.31; Al 2.05 4.99 -8.31; Sc -2.04 -5.20 8.23; Sc 2.05 -5.20 8.23; Al -2.04 2.41 -9.61; Al 2.05 2.41 -9.61; Al 0.01 0.60 10.20; Al 4.09 3.19 8.87; Al -4.08 -3.27 8.87; Al 4.09 5.79 7.56; Sc 0.01 -2.13 -10.24; Al -2.04 -4.06 -9.60; Al 2.05 -4.06 -9.60; Sc 0.01 -5.98 -8.93; Al -2.04 5.13 9.50; Al 2.05 5.13 9.50; Al 4.09 0.60 10.20; Al 0.01 4.35 -10.20; Al -2.04 -0.18 -11.02; Al 2.05 -0.18 -11.02; Sc -4.08 -2.14 -10.24; Sc -2.04 2.56 10.81; Sc 2.05 2.56 10.81; Sc -4.08 -5.98 -8.93; Sc 0.01 1.78 -11.51; Al 0.01 -2.02 11.49; Al -2.04 -3.91 10.87; Al 2.05 -3.91 10.87; Al 0.01 -5.84 10.17; Al 4.09 4.35 -10.20; Al 0.01 4.47 11.43; Al -2.04 0.00 12.14; Al 2.05 0.00 12.14; Sc 4.09 1.78 -11.51; Al -4.08 -2.02 11.49; Al -4.08 -5.84 10.17; Al 0.01 -4.77 -11.59; Al -2.04 -2.81 -12.25; Al 2.05 -2.81 -12.25; Al -2.04 6.35 -10.96; Al 2.05 6.35 -10.95; Al 0.01 -0.81 -12.80; Al 0.00 1.92 12.78; Al -2.04 3.72 -12.22; Al 2.05 3.72 -12.22; Al 4.09 4.47 11.43; Al -4.08 -4.77 -11.59; Al -4.08 -0.81 -12.80; Al 4.09 1.92 12.78; Al 0.01 -4.62 12.89; Al 0.01 5.62 -12.59; Sc -2.04 6.41 12.04; Sc 2.05 6.41 12.04; Al 0.01 -0.60 13.81; Sc -2.04 -2.58 13.49; Sc 2.05 -2.58 13.49; Al -2.04 3.89 13.45; Al 2.05 3.89 13.45; Al 0.01 -3.37 -13.84; Al -4.08 -4.62 12.89; Al 0.01 3.25 -14.00; Al 4.09 5.62 -12.59; Al -4.08 -0.60 13.81; Sc -2.04 1.21 -14.23; Sc 2.05 1.21 -14.23; Al -4.08 -3.37 -13.84; Al 4.09 3.25 -14.00; Al 0.01 5.69 13.91; Sc -2.04 -5.50 -13.88; Sc 2.05 -5.50 -13.88; Al 4.09 5.69 13.91"}, "run_times": ["relaxations with the learned potential PET-MAD, which propose the guest's sites, 3 runs (108 to 176 atoms): 104 to 294 s each on 16 vCPUs (AMD EPYC).", "r²SCAN relaxation, 16 runs (108 to 176 atoms): 44 to 418 s each on 8 vCPUs (AMD EPYC, Intel Xeon).", "r²SCAN single point, with a search for lower electronic states, in the DFT code, 2 runs (108 atoms): 188 to 219 s each on 8 vCPUs (AMD EPYC).", "PBEsol stresses of the perfect crystal, for its lattice, in the DFT code (4 atoms): 5 s on 16 vCPUs (AMD EPYC).", "PBEsol single point, with a search for lower electronic states, in the DFT code, 2 runs (108 atoms): 96 to 98 s each on 8 vCPUs (AMD EPYC).", "RPBE stresses of the perfect crystal, for its lattice, in the DFT code (4 atoms): 5 s on 16 vCPUs (AMD EPYC).", "RPBE single point, with a search for lower electronic states, in the DFT code, 2 runs (108 atoms): 78 to 106 s each on 8 vCPUs (AMD EPYC).", "r²SCAN single point, with a search for lower electronic states, in the DFT code, 7 runs (176 atoms): 573 to 1,065 s each on 16 vCPUs (AMD EPYC, Intel Xeon).", "r²SCAN single point, with a search for lower electronic states, in the DFT code, 4 runs (176 atoms): 45 to 50 s each on one H200.", "PBEsol single point, with a search for lower electronic states, in the DFT code, 4 runs (176 atoms): 20 to 34 s each on one H200.", "PBEsol single point, with a search for lower electronic states, in the DFT code (176 atoms): 403 s on 16 vCPUs (AMD EPYC).", "RPBE single point, with a search for lower electronic states, in the DFT code, 4 runs (176 atoms): 25 to 44 s each on one H200.", "RPBE single point, with a search for lower electronic states, in the DFT code (176 atoms): 330 s on 16 vCPUs (AMD EPYC)."]}